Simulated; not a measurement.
{"formula": "NpGe2F8", "space_group": "C2/m", "property": "Bader charges", "method": {"name": "r²SCAN+rVV10, with Bader's analysis of the density", "program": "our DFT code", "known_error": "In our tests on over 100 crystals, our DFT code's and VASP's mean charges of an element differed by 0.01 e in the median, and by about 0.3 e at most, in perchlorates, where our DFT code's match a calculation with all the electrons."}, "notes": ["Sites are numbered by element in the order of the structure's list, and are given only where an element's atoms differ by 0.05 e or more.", "A Bader charge is not an oxidation state: in a salt it's usually smaller, and in an alloy it also counts how the atoms share the space.", "Our own script averages the atoms' charges, and gives any maximum of the density on a bond between two like atoms of a non-metal or metalloid to those atoms.", "The values leave out spin–orbit coupling.", "The remaining notes are on the crystal's structure and ground state.", "A partly filled 5f shell has several states in r²SCAN, and a calculation can end in one that is up to 0.1 eV per atom above the lowest, with another gap and another ranking of the magnetic orders.", "The ground state's moments on neptunium are the spins alone, without the orbital moments that spin–orbit coupling brings. The real moments on neptunium, and their order, may be quite different, or they may vanish.", "r²SCAN puts the filled 5f levels of neptunium too high and the empty ones too low, so the real gap may be much wider than r²SCAN's, as it was by 1.5 to 2 eV in our tests of three dioxides.", "r²SCAN+rVV10 can choose the wrong magnetic order, or give one to a crystal that really has none."], "caution": "The crystal's structure or ground state is in some doubt; see the notes after the results.", "values": {"mean_charges_e": {"Np": 2.84, "Ge": 1.53, "F": -0.74}, "charges_of_unlike_sites_e": {"F1": -0.7, "F2": -0.75, "F3": -0.75}, "mean_basin_volumes_Å3": {"Np": 15.8, "Ge": 19.0, "F": 13.1}}, "structure": {"cell": {"a": 13.361, "b": 5.021, "c": 4.767, "beta": 98.35}, "sites": [["Np", "2a", 0, 0, 0], ["Ge", "4i", 0.3348, 0, 0.4088], ["F", "4i", 0.1441, 0, 0.8739], ["F", "4i", 0.4207, 0, 0.1396], ["F", "8j", 0.083, 0.2472, 0.3686]], "relaxed_in": "r²SCAN+rVV10", "starting_structure": "a calculated one from the Alexandria database"}, "ground_state": {"method": "r²SCAN+rVV10", "program": "our DFT code", "energy_above_hull_meV_per_atom": 87, "magnetic_order": "ferromagnetic", "kind_of_order_is_decided_in_this_method": false}, "notes_on_the_results": {"notes": ["The remaining notes are on the crystal's structure and ground state.", "The crystal's relaxation moved far from the starting structure.", "The magnetic order is undecided, since the lowest states are too close to rank with confidence.", "The gap depends on the order: in r²SCAN+rVV10 and on the same k-points, another state, with opposed spins and no net moment, has a gap that is 0.07 eV wider."]}, "run_times": {"this_property": ["Our DFT code, r²SCAN+rVV10 single point with Bader charges (11 atoms, 240 k-points, spin-polarised): 42 s on 16 vCPUs (Intel Xeon)."]}}